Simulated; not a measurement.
{"formula": "ScTi5Zn6", "space_group": "C2/m", "property": "electric field gradients and quadrupole couplings", "method": {"name": "r²SCAN", "program": "dft", "known_error": "In our tests on 74 crystals, none a known magnet or with a U, 83 quadrupole couplings lay typically 10% from the measured ones, but small ones can be far off, and in four salts with nearly degenerate d orbitals Fe's Mössbauer splittings were mostly 1.6 to 3 times too large."}, "notes": ["The gradients are for atoms at rest. Vzz is the tensor's principal value of largest size. A coupling is the size of eQVzz/h, for the isotope's tabulated quadrupole moment Q (Stone, IAEA, INDC(NDS)-0833, 2021). A site's number counts its element's sites in the structure's order.", "The gradients are those of the magnetic state, whose order, uneven filling of the orbitals or slight distortion can give a site a gradient or an asymmetry that the structure's symmetry forbids. Where it makes a site's atoms differ, the largest is given. An NQR line leaves out the hyperfine field of that order, which would split it.", "The remaining notes are on the crystal's structure and ground state.", "r²SCAN can give a metal moments that are too large, or that the real one lacks, and can choose the wrong order."], "caution": "Some of these results are doubtful; see the notes after them.", "structure": {"cell": {"a": 14.316, "b": 6.024, "c": 4.633, "beta": 107.27}, "sites": [["Sc", "2a", 0, 0, 0], ["Ti", "2b", 0, 0.5, 0], ["Ti", "4i", 0.1675, 0, 0.6202], ["Ti", "4i", 0.331, 0, 0.3816], ["Zn", "4h", 0, 0.2599, 0.5], ["Zn", "8j", 0.1704, 0.2551, 0.1137]], "relaxed_in": "r²SCAN", "starting_structure": "a calculated one from the Alexandria database"}, "values": {"sites": {"Sc": {"Vzz_1e21_V_per_m2": 0.45, "asymmetry": 0.36, "Vzz_axis": "at 50° to its shortest bond (to Zn)", "isotope": "45Sc", "quadrupole_coupling_size_MHz": 2.4, "highest_NQR_line_MHz": 0.508}, "Ti1": {"Vzz_1e21_V_per_m2": 1.71, "asymmetry": 0.73, "isotope": "49Ti", "quadrupole_coupling_size_MHz": 10.2, "highest_NQR_line_MHz": 2.07}, "Ti2": {"Vzz_1e21_V_per_m2": 0.79, "asymmetry": 0.44, "isotope": "49Ti", "quadrupole_coupling_size_MHz": 4.71, "highest_NQR_line_MHz": 0.989}, "Ti3": {"Vzz_1e21_V_per_m2": 0.48, "asymmetry": 0.45, "isotope": "49Ti", "quadrupole_coupling_size_MHz": 2.87, "highest_NQR_line_MHz": 0.603}, "Zn1": {"Vzz_1e21_V_per_m2": -1.42, "asymmetry": 0.64, "isotope": "67Zn", "quadrupole_coupling_size_MHz": 4.18, "highest_NQR_line_MHz": 1.17}, "Zn2": {"Vzz_1e21_V_per_m2": -1.47, "asymmetry": 0.95, "isotope": "67Zn", "quadrupole_coupling_size_MHz": 4.33, "highest_NQR_line_MHz": 1.15}}}, "ground_state": {"method": "r²SCAN", "program": "dft", "energy_above_hull_meV_per_atom": 34, "magnetic_order": "antiferromagnetic"}, "notes_on_the_results": {"notes": ["At Ti1, Ti2, Ti3, Zn1 and Zn2, a coarser mesh of k-points may change the gradient by up to a quarter, or by 0.04 × 10²¹ V/m² where it is small.", "Where the asymmetry is near 1, Vzz's sign and axis say little.", "The remaining notes are on the crystal's structure and ground state.", "The crystal's relaxation began in space group Immm with 12 atoms in the primitive cell, and didn't keep that symmetry."]}, "run_times": {"this_property": ["r²SCAN single point with electric field gradients, 2 runs (24 atoms, spin-polarised): 69 s (240 k-points) and 2.6 min (525 k-points) on 16 vCPUs (AMD EPYC)."]}}